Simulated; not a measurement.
{"formula": "SrAu5Si2Bi", "space_group": "P4/mmm", "property": "plasma frequency and Fermi velocity", "method": {"name": "r²SCAN", "program": "The DFT code and BoltzTraP2 26.3.1", "known_error": "In our tests on 28 metals, its plasma frequencies missed the measured ones by 13% in the median and were mostly too high, most of all in the magnets Fe and FeSn, at 1.7 and 2.6 times the measured."}, "notes": ["BoltzTraP2 interpolated the bands from 600 irreducible k-points. The sums over the Fermi surface are at 300 K, without spin–orbit coupling. The plasma frequency is Drude's, unscreened. All electrons are taken to have one mean free path λ, which isn't calculated. Correlations that make electrons heavier are left out."], "structure": {"cell": {"a": 4.622, "c": 10.041}, "sites": [["Sr", "1a", 0, 0, 0], ["Au", "1c", 0.5, 0.5, 0], ["Au", "4i", 0, 0.5, 0.3097], ["Si", "2h", 0.5, 0.5, 0.2352], ["Bi", "1b", 0, 0, 0.5]], "relaxed_in": "r²SCAN", "starting_structure": "a calculated one from the Alexandria database"}, "values": {"plasma_frequency_eV": 4.74, "rms_fermi_velocity_1e5_m_per_s": 7.75, "resistivity_times_mean_free_path_1e-16_ohm_m2": 17.5, "lowest_plasma_frequency_eV": 3.94, "highest_plasma_frequency_eV": 5.1, "resistivity_times_mean_free_path_along_best_axis_1e-16_ohm_m2": 15.2, "resistivity_times_mean_free_path_along_worst_axis_1e-16_ohm_m2": 25.1}, "ground_state": {"method": "r²SCAN", "program": "dft", "energy_above_hull_meV_per_atom": 112, "magnetic_order": "none"}, "notes_on_the_results": {"notes": ["The plasma frequency is 5.10 eV in the ab plane and 3.94 along c, with a root mean square of 4.74. On their own k-mesh, these sums have 0.34 states per eV and atom at the Fermi level.", "The resistivity times λ is 15.2 × 10⁻¹⁶ Ω m² in the ab plane and 25.1 along c, with a harmonic mean of 17.5."]}, "run_times": {"this_property": ["r²SCAN single point with band energies (9 atoms, 196 k-points, bands at 50 k-points): 24 s on 4 vCPUs (Intel Xeon).", "r²SCAN single point with band energies, 6 runs (9 atoms, 196 k-points): from 6 s (bands at 105 k-points) to 26 s (bands at 600 k-points) on 16 vCPUs, summing to 77 s.", "BoltzTraP2, band interpolation and Boltzmann transport, 4 runs (9 atoms, 5 bands): from 5 s (50 irreducible k-points) to 8 s (600 irreducible k-points) on 4 vCPUs (Intel Xeon), summing to 26 s.", "Together these used 24 vCPU-minutes."]}}